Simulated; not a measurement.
{"formula": "MoCrP", "space_group": "Pnma", "property": "orbital make-up of the electronic states", "method": {"name": "r²SCAN, with Löwdin's projections of the states", "program": "our DFT code", "known_error": "In our tests on 61 crystals, our DFT code and VASP agreed within 0.05 eV on a centre and 1 point on a share nine times in ten, but another choice of orbitals often changes a share by 10 to 60% of itself, and typically moves a centre by 0.1 eV, or by 0.3 for an early metal's d and 0.7 for a metal's p."}, "notes": ["Our DFT code projects the states on free atoms' orbitals, made orthogonal by Löwdin's method, and our own script averages over energy, so counts and shares are approximate.", "A shell's centre is the mean energy of the middle 80% of its filled states, over all its element's atoms, and its marks are the means around their 10% and 90% points. Its count includes its share of the bonds, so a formally empty shell has one too.", "Energies are from the Fermi level, and states are counted down to −17 eV. A shell may have gaps between its marks, so its centre is a mean and needn't be a level. Weight in a distant band can pull a mark far out, and the centre too.", "Densities of states are of both spins, and are converged to about 5%, except beside narrow peaks and in dips. Those at the Fermi level are averaged over about 0.1 eV, so beside a steep edge they take in its tail.", "The rest of the states lies in shells that aren't named, such as most elements' outer s, or in no orbital, as between the atoms. Most metals' empty p shells aren't projected on, so their neighbours' counts and shares take in part of that weight.", "The remaining notes are on the crystal's structure and ground state.", "r²SCAN puts the magnetic metals Cr, Fe and Co too low in energy beside many of their compounds, so one that has been made can seem unstable, most of all where that element is among its competing phases.", "r²SCAN can give a metal moments that are too large, or that the real one lacks, and can choose the wrong order."], "structure": {"cell": {"a": 6.208, "b": 3.452, "c": 7.257}, "sites": [["Mo", "4c", 0.0325, 0.25, 0.1665], ["Cr", "4c", 0.137, 0.25, 0.5562], ["P", "4c", 0.2589, 0.25, 0.865]], "relaxed_in": "r²SCAN", "starting_structure": "a calculated one from the Alexandria database"}, "values": {"filled_shells": {"Mo 4d": {"electrons_per_atom": 5.4, "centre_eV": -3.16, "lower_mark_eV": -7.1, "upper_mark_eV": -0.6}, "Cr 3d": {"electrons_per_atom": 5.2, "centre_eV": -2.49, "lower_mark_eV": -5.9, "upper_mark_eV": -0.6}, "P 3p": {"electrons_per_atom": 3.5, "centre_eV": -5.64, "lower_mark_eV": -7.3, "upper_mark_eV": -3.2}}, "states_at_the_fermi_level_per_eV_per_atom": 0.68, "mean_states_per_eV_per_atom_in_ranges_from_the_fermi_level": {"−1.5 to 0 eV": 0.7, "−0.3 to 0 eV": 0.67, "0 to 0.3 eV": 0.61, "0 to 1.5 eV": 0.9}, "shares_at_the_fermi_level_percent": {"Mo 4d": 48, "Cr 3d": 41, "P 3p": 5, "the rest": 6}, "states_at_the_fermi_level_per_eV_per_atom_of_its_element": {"Mo 4d": 0.99, "Cr 3d": 0.84, "P 3p": 0.1}}, "ground_state": {"method": "r²SCAN", "program": "our DFT code", "energy_above_hull_meV_per_atom": 52, "magnetic_order": "antiferromagnetic"}, "notes_on_the_results": {"notes": ["Within 1.5 eV of the Fermi level the density of states, per eV and atom and averaged over about 0.1 eV, is highest (1.19) at +1.25 eV. Within 1.5 eV of the Fermi level it is lowest (0.49) at −1.40 eV.", "The remaining notes are on the crystal's structure and ground state.", "Against the structure on which the magnetic orders were first compared, the lowest one's relaxation shifts atoms by up to 0.06 Å."]}, "run_times": {"this_property": ["Our DFT code, r²SCAN single point with density of states (12 atoms, 300 k-points, 1,881-point k-mesh for the density of states, spin-polarised): 3.0 min on 16 vCPUs (Intel Xeon)."]}}